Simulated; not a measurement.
{"formula": "Y13Co2", "space_group": "P-1", "property": "electric field gradients and quadrupole couplings", "method": {"name": "r²SCAN", "program": "dft", "known_error": "In our tests on 74 crystals, none a known magnet or with a U, 83 quadrupole couplings lay typically 10% from the measured ones, but small ones can be far off, and in four salts with nearly degenerate d orbitals Fe's Mössbauer splittings were mostly 1.6 to 3 times too large."}, "notes": ["The gradients are for atoms at rest. Vzz is the tensor's principal value of largest size. A coupling is the size of eQVzz/h, for the isotope's tabulated quadrupole moment Q (Stone, IAEA, INDC(NDS)-0833, 2021). A site's number counts its element's sites in the structure's order.", "The gradients are those of the magnetic state, whose order, uneven filling of the orbitals or slight distortion can give a site a gradient or an asymmetry that the structure's symmetry forbids. Where it makes a site's atoms differ, the largest is given. An NQR line leaves out the hyperfine field of that order, which would split it.", "The remaining notes are on the crystal's structure and ground state.", "r²SCAN puts the magnetic metals Cr, Fe and Co too low in energy beside many of their compounds, so one that has been made can seem unstable, most of all where that element is among its competing phases.", "r²SCAN can give a metal moments that are too large, or that the real one lacks, and can choose the wrong order."], "caution": "Some of these results are doubtful; see the notes after them.", "values": {"sites": {"Y1": {"Vzz_1e21_V_per_m2": -11.5, "asymmetry": 0.05}, "Y2": {"Vzz_1e21_V_per_m2": -4.34, "asymmetry": 0.63}, "Y3": {"Vzz_1e21_V_per_m2": 4.09, "asymmetry": 0.82}, "Y4": {"Vzz_1e21_V_per_m2": 2.09, "asymmetry": 0.87}, "Y5": {"Vzz_1e21_V_per_m2": -3.88, "asymmetry": 0.26}, "Y6": {"Vzz_1e21_V_per_m2": -5.42, "asymmetry": 0.6}, "Y7": {"Vzz_1e21_V_per_m2": -4.38, "asymmetry": 0.36}, "Co": {"Vzz_1e21_V_per_m2": -1.29, "asymmetry": 0.85, "Vzz_axis": "towards a neighbouring Y", "isotope": "59Co", "quadrupole_coupling_size_MHz": 13.1, "highest_NQR_line_MHz": 2.59}}}, "structure": {"cell": {"a": 6.374, "b": 8.176, "c": 9.793, "alpha": 65.13, "beta": 84.56, "gamma": 82.48}, "sites": [["Y", "1a", 0, 0, 0], ["Y", "2i", 0.0647, 0.8426, 0.6891], ["Y", "2i", 0.1629, 0.6832, 0.3878], ["Y", "2i", 0.2272, 0.5428, 0.071], ["Y", "2i", 0.3107, 0.387, 0.7742], ["Y", "2i", 0.3974, 0.2299, 0.4536], ["Y", "2i", 0.4577, 0.0801, 0.1526], ["Co", "2i", 0.1951, 0.119, 0.721]], "relaxed_in": "r²SCAN", "starting_structure": "a calculated one from the Alexandria database"}, "ground_state": {"method": "r²SCAN", "program": "dft", "energy_above_hull_meV_per_atom": 57, "magnetic_order": "antiferromagnetic"}, "notes_on_the_results": {"notes": ["By Löwdin's projections, Co's d orbitals hold 8.00 electrons, and dxy + dx²−y² − (dxz + dyz)/2 − dz² is 0.00, with z along the axis of Vzz. These counts move charge from anions to cations, so they compare only between sites with like neighbours, and to about 0.03 electron. A positive imbalance makes Vzz more positive, but uneven p orbitals, which aren't counted, often outweigh it.", "At Y1, Y2, Y3, Y4, Y5, Y6 and Y7, a coarser mesh of k-points may change the gradient by up to a quarter, or by 0.04 × 10²¹ V/m² where it is small.", "Where the asymmetry is near 1, Vzz's sign and axis say little."]}, "run_times": {"this_property": ["r²SCAN single point with electric field gradients, 2 runs (30 atoms, spin-polarised): 12 min (80 k-points) and 25 min (120 k-points) on 16 vCPUs (AMD EPYC).", "r²SCAN single point (30 atoms, 120 k-points, spin-polarised): 21 min on 16 vCPUs (AMD EPYC).", "Together these used 16 vCPU-hours."]}}